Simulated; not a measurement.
{"formula": "Hf5TaFe4", "space_group": "P4/mmm", "property": "electric field gradients and quadrupole couplings", "method": {"name": "r²SCAN", "program": "dft", "known_error": "In our tests on 74 crystals, none a known magnet or with a U, 83 quadrupole couplings lay typically 10% from the measured ones, but small ones can be far off, and in four salts with nearly degenerate d orbitals Fe's Mössbauer splittings were mostly 1.6 to 3 times too large."}, "notes": ["The gradients are for atoms at rest. Vzz is the tensor's principal value of largest size. A coupling is the size of eQVzz/h, for the isotope's tabulated quadrupole moment Q (Stone, IAEA, INDC(NDS)-0833, 2021). A site's number counts its element's sites in the structure's order.", "Spin–orbit coupling is left out, which can move the gradients at and beside Hf and Ta. In our tests it moved some heavy elements' by next to nothing, and Bi's in Bi₂Se₃ by over half.", "The gradients are those of the magnetic state, whose order, uneven filling of the orbitals or slight distortion can give a site a gradient or an asymmetry that the structure's symmetry forbids. Where it makes a site's atoms differ, the largest is given. An NQR line leaves out the hyperfine field of that order, which would split it.", "The remaining notes are on the crystal's structure and ground state.", "r²SCAN puts the magnetic metals Cr, Fe and Co too low in energy beside many of their compounds, so one that has been made can seem unstable, most of all where that element is among its competing phases.", "r²SCAN can give a metal moments that are too large, or that the real one lacks, and can choose the wrong order."], "caution": "Some of these results are doubtful; see the notes after them.", "values": {"sites": {"Hf1": {"Vzz_1e21_V_per_m2": 2.09, "asymmetry": 0.0, "Vzz_axis": "along c", "isotope": "177Hf", "quadrupole_coupling_size_MHz": 170, "highest_NQR_line_MHz": 36.5}, "Hf2": {"Vzz_1e21_V_per_m2": 2.53, "asymmetry": 0.0, "Vzz_axis": "along c", "isotope": "177Hf", "quadrupole_coupling_size_MHz": 206, "highest_NQR_line_MHz": 44.1}, "Hf3": {"Vzz_1e21_V_per_m2": 1.27, "asymmetry": 0.0, "Vzz_axis": "along c", "isotope": "177Hf", "quadrupole_coupling_size_MHz": 104, "highest_NQR_line_MHz": 22.2}, "Ta": {"Vzz_1e21_V_per_m2": 5.56, "asymmetry": 0.0, "isotope": "181Ta", "quadrupole_coupling_size_MHz": 427, "highest_NQR_line_MHz": 91.4}, "Fe1": {"Vzz_1e21_V_per_m2": -0.01}, "Fe2": {"Vzz_1e21_V_per_m2": 0.11, "asymmetry": 0.0}}}, "structure": {"cell": {"a": 3.156, "c": 16.457}, "sites": [["Hf", "1a", 0, 0, 0], ["Hf", "2g", 0, 0, 0.1886], ["Hf", "2g", 0, 0, 0.3771], ["Ta", "1d", 0.5, 0.5, 0.5], ["Fe", "2h", 0.5, 0.5, 0.0948], ["Fe", "2h", 0.5, 0.5, 0.2847]], "relaxed_in": "r²SCAN", "starting_structure": "a calculated one from the Alexandria database"}, "ground_state": {"method": "r²SCAN", "program": "dft", "energy_above_hull_meV_per_atom": 84, "magnetic_order": "antiferromagnetic"}, "notes_on_the_results": {"notes": ["At Hf3, a coarser mesh of k-points changes the gradient by 5%.", "At Ta, Fe1 and Fe2, a coarser mesh of k-points may change the gradient by up to a quarter, or by 0.04 × 10²¹ V/m² where it is small.", "At Fe1 the asymmetry comes out as 0.00. Only Vzz is given as a value, and it shows only that the gradient is near zero, since in a metal so small a one may be mostly the k-mesh's noise."]}, "run_times": {"this_property": ["r²SCAN single point with electric field gradients (20 atoms, 578 k-points, spin-polarised): 3.7 min on 16 vCPUs (AMD EPYC).", "r²SCAN single point with electric field gradients (20 atoms, 256 k-points, spin-polarised): 10 min on 32 vCPUs (Intel Xeon).", "r²SCAN single point with electric field gradients, with its SCF unconverged, 2 runs (20 atoms, 256 k-points, spin-polarised): 4.5 to 7.5 min each on 16 vCPUs (AMD EPYC).", "Together these used 9.8 vCPU-hours."]}}